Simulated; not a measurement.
{"formula": "Au2SeCl2", "space_group": "P-1", "property": "refractive index and optical absorption", "method": {"name": "r²SCAN+rVV10 by independent particles, moved to HSE06's gap, without excitons, local fields, phonons or spin–orbit coupling", "program": "dft", "known_error": "In our tests on 54 crystals with direct gaps over 1.2 eV, it missed the refractive index measured below the gap by 3% on average, while Abbe numbers were about a quarter too high, and absorption near the edge was often only half the measured."}, "notes": ["Local fields would lower the index and the absorption most for light polarised perpendicular to its layers. In our tests on four layered semiconductors, that index less the one within the layers was 0.2 to 0.6 too high, so a large birefringence may be half the real one, and a small one many times too small or of the wrong sign. If p, d or f levels of Au form a band edge, spin–orbit coupling mixes them, which can brighten a weak or forbidden transition, though not one that parity forbids, and can shrink the spread between polarisations.", "Coordinates of k are in the reciprocal axes of the conventional cell."], "caution": "The crystal's structure or ground state is in some doubt; see the notes after the results.", "structure": {"cell": {"a": 3.655, "b": 7.216, "c": 9.129, "alpha": 84.2, "beta": 78.15, "gamma": 80.36}, "sites": [["Au", "2i", 0.0791, 0.3645, 0.3428], ["Au", "2i", 0.2341, 0.7496, 0.9927], ["Se", "2i", 0.403, 0.4962, 0.8234], ["Cl", "2i", 0.0768, 0.9722, 0.1784], ["Cl", "2i", 0.4234, 0.7686, 0.4977]], "relaxed_in": "r²SCAN+rVV10", "starting_structure": "a guess, made by putting other elements into another crystal's structure, and relaxing or resizing it with learned potentials"}, "values": {"refractive_index_at_long_wavelengths": 3.54, "electronic_permittivity": 13.5, "refractive_index_at_589_nm": 2.73, "refractive_index_at_589_nm_by_polarisation": {"at 41° from a": 3.06, "at 33° from b": 2.27, "at 36° from c": 2.91}, "birefringence_at_long_wavelengths": 2.258, "birefringence_at_589_nm": 0.79, "abbe_number": null, "onset_of_direct_absorption_at_1_per_μm_eV": 1.27, "onset_above_band_gap_eV": 0.79, "onset_of_direct_absorption_at_10_per_μm_eV": 1.43, "direct_absorption_at_589_nm_per_μm": 53, "efficiency_of_an_ideal_solar_cell_0.5_μm_thick_by_direct_absorption_percent": 7.2}, "ground_state": {"method": "r²SCAN+rVV10", "program": "dft", "energy_above_hull_meV_per_atom": 0, "magnetic_order": "none"}, "notes_on_the_results": {"notes": ["Every transition is moved up by 0.30 eV, which makes the least direct gap 1.26 eV, as in HSE06. The band gap in HSE06 is 0.48 eV, and without phonons nothing is absorbed between the two.", "The transition across r²SCAN+rVV10's least direct gap, at a point near k = (0.09, −0.05, 0.11), is weak: its Kane energy 2|p|²/m is 0.62 eV, as a mean over polarisations. The first transition at that point whose mean Kane energy is 1 eV or more lies 1.91 eV higher.", "Some polarisation reaches 1 per μm at 1.26 eV, and at 1.35 eV all of them do, a spread of 0.09 eV. The first polarisation lies at 52° from c and the last at 39° from c, 88° apart.", "Up to 8 eV, the mean ε₂, smoothed by 0.1 eV, has peaks of 29 at 1.8 eV, 7.0 at 3.0 eV and 8.1 at 6.2 eV.", "Light of 589 nm lies above the direct gap, so the index there is the real part of a complex one, which we haven't tested and which can change fast with the wavelength. The mean index doesn't rise from 656 nm to 486, where it is 3.90 and 2.27, so it has no Abbe number.", "The mean indices, the absorption, its onsets and the efficiency are from n and k averaged over the three principal polarisations, whose permittivities are the eigenvalues of the complex tensor. The electronic permittivity is the mean of those eigenvalues in the static limit, and so needn't be the mean index squared. At 589 nm the three polarisations have indices of 2.21, 2.88 and 3.09, and coefficients 4πk/λ of 12, 8.7 and 137 per μm. The principal polarisations aren't all linear here, so their indices differ from those of linear ones, which give the birefringence. The onsets that are given for single polarisations are for linear ones, which needn't be these. Where the polarisations differ much, a real film or powder can be far from their mean, depending on its grains' size and orientation. Strong transitions at lower photon energies push at least one polarisation's ε₁ near or below zero there. Local fields and those transitions' lifetimes would move and weaken that resonance, so the values at this wavelength are only rough.", "Sunlight (AM1.5G) offers 66.8 mA/cm² above the band gap of 0.48 eV, of which a film 500 nm thick on a mirror, with no reflection at its front, absorbs 36.8 by direct transitions. With only the radiative loss of a perfect absorber with that gap, a film's efficiency would be 7.2%. With so indirect a gap a real film also absorbs with a phonon's help, as silicon does, and could be far more efficient.", "The onsets share the error of HSE06's gap. In our tests on 27 semiconductors to which it gave under 1 eV, HSE06 missed the measured gap by 0.2 eV on average.", "The remaining notes are on the crystal's structure and ground state.", "In r²SCAN+rVV10, a gap as narrow as this crystal's is often half the real one, or less."]}, "run_times": {"this_property": ["HSE06 single point with band energies (10 atoms, 96 k-points, bands at 7 k-points): 24 s on 32 vCPUs (Intel Xeon).", "r²SCAN+rVV10 single point with independent-particle optics (10 atoms, 160 k-points, 40-point k-mesh for the optics, 112 bands, k·p interpolation between the k-points): 14 s on 16 vCPUs (AMD EPYC).", "r²SCAN+rVV10 single point with independent-particle optics (10 atoms, 160 k-points, 1 k-point for the optics, 16 empty bands): 11 s on 16 vCPUs (AMD EPYC).", "Together these used 19 vCPU-minutes."]}}